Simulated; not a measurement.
{"formula": "Pd2CuAu", "space_group": "P4/mmm", "property": "Mössbauer parameters", "of": {"nucleus": "197Au"}, "method": {"name": "r²SCAN", "program": "dft", "known_error": "Those of linear gold(I) were 11 to 38% too small, and those of square-planar gold(III) up to 1.9 mm/s off, most of all where the measured one is near zero."}, "notes": ["Spin–orbit coupling is left out, which can move the gradients at and beside Au. In our tests it moved some heavy elements' by next to nothing, and Bi's in Bi₂Se₃ by over half."], "caution": "The crystal's structure or ground state is in some doubt; see the notes after the results.", "values": {"sites": {"Au": {"isomer_shift_mm_per_s": null, "quadrupole_splitting_mm_per_s": -0.74, "Vzz_1e21_V_per_m2": -6.97, "asymmetry": 0, "Vzz_axis": "along c"}}}, "structure": {"cell": {"a": 3.876, "c": 3.938}, "sites": [["Pd", "2e", 0, 0.5, 0.5], ["Cu", "1a", 0, 0, 0], ["Au", "1c", 0.5, 0.5, 0]], "relaxed_in": "r²SCAN", "starting_structure": "a calculated one from the Alexandria database"}, "ground_state": {"method": "r²SCAN", "program": "dft", "energy_above_hull_meV_per_atom": 20, "magnetic_order": "none"}, "notes_on_the_results": {"notes": ["The parameters are for atoms at rest. Velocities are for the γ ray of 77.3 keV. The splitting has the sign of eQVzz, for the ground level's tabulated quadrupole moment Q of +547 mb (Stone, IAEA, INDC(NDS)-0833, 2021).", "At Au the isomer shift comes out as +1.61 mm/s.", "By Löwdin's projections in the DFT code, Au's d orbitals hold 9.73 electrons, and dxy + dx²−y² − (dxz + dyz)/2 − dz² is 0.00, with z along the axis of Vzz. These counts move charge from anions to cations, so they compare only between sites with like neighbours, and to about 0.03 electron. A positive imbalance makes Vzz more positive, but uneven p orbitals, which aren't counted, often outweigh it.", "The isomer shift is against a source in Pt, from the density at the nucleus by a straight line that is fitted to the measured shifts of 12 sites. It misses those by nearly a fifth of their range, so the shift isn't given as a value.", "The remaining notes are on the crystal's structure and ground state.", "Another structure of this formula, one from Alexandria in space group P4/mmm too but with its atoms arranged differently, lies 8 meV per atom below the crystal."]}, "run_times": {"this_property": ["r²SCAN single point with electric field gradients (4 atoms, 16,758 k-points): 1.7 min on 4 vCPUs (Intel Xeon).", "r²SCAN single point with electric field gradients on a coarser k-mesh as a check (4 atoms, 6,300 k-points): 51 s on 4 vCPUs (Intel Xeon).", "r²SCAN single point (4 atoms, 3,528 k-points): 12 s on 4 vCPUs (AMD EPYC).", "Together these used 11 vCPU-minutes."]}}